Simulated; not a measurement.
{"material": "YSb on AlN(0001)", "family": "contacts to nitride semiconductors", "design": {"semiconductor": "AlN", "face": "(0001)", "contact": "YSb"}, "name": "YSb on AlN(0001)", "semiconductor": "AlN", "semiconductor_face": "(0001)", "contact": "YSb", "contact_structure": "rock salt", "contact_space_group": "Fm-3m", "spin": "none, so any magnetic order is left out", "terminating_element": null, "segregated_element": null, "method": "Periodic cells of alternating semiconductor and contact, each with two interfaces and its own orientation of the contact, which takes the strain. The learned potential PET-MAD chose each cell's endings and arrangement. Our DFT code then relaxed all but the semiconductor's middle in r²SCAN (PAW, 480 eV). A barrier joins r²SCAN's Fermi level to the bulk's HSE06 band edges through the electrostatic potential in that middle, with spin–orbit coupling in the valence edge. It is the named face's, and the interface energy is the mean of that face's and the opposite one's. The interface energy is against the bulk semiconductor and the strained contact, whose strain energy is the learned potential's, at the chemical potentials given, which are in the middle of any range that is left free, and against the pure element for any added atoms. That with no reservoir has each cell at the potentials that favour it least, of those that the two crystals allow. A relaxation has settled once its forces are under 0.12 eV/Å and the next step promises under 0.03 eV, or once they are under 0.35 eV/Å and two steps have gained under 0.03 eV.", "check_against_measurements": {"summary": "This method failed its comparison with measurements on such contacts. Against published electron barriers of 13 contacts on GaN and AlN, it was 1.16 eV off (root mean square), though studies of n-type and p-type layers differ by more than that among themselves. Within one study, the difference between two contacts was 1.00 eV off, which is worse than the 0.42 eV of predicting none. AlGaN₂, BN, most compounds and interface energies are unchecked. That comparison came before the search was made to favour stoichiometric faces, and a rerun of most of its cases was still worse than predicting none. The calculated gaps of GaN and AlN are 3.15 and 5.61 eV, against a measured 3.43 (Liu et al., MRS Proceedings) and 6.02 (Physical Review B 82, 075208, 2010). So these values are this method's, and aren't known to be a real contact's.", "properties": {}}, "notes": ["on this polar face the barrier is rough, as the potential's slope in the semiconductor's middle is followed in a straight line to the face", "every interface is clean and at 0 K; the search lets the outer 3 to 4 Å of each crystal mix, which for a reactive metal can take up most or all of the contact, as that may be only 11 Å thick", "the search is short and can miss the lowest arrangement, and the barriers have no image lowering or band bending", "the k-mesh is shifted to leave out the zone's centre, so states at a band's very edge aren't sampled; a negative barrier means that the Fermi level lies in the band, and its size is rough", "VASP supplied the band edges' small steps from the k-mesh to the true extrema, and the spin–orbit shift", "in choosing the cells, any more or less N than a stoichiometric face has was priced at whichever end of the semiconductor's range of chemical potentials favours it least", "the search could add or remove outer atoms, so the element that meets the contact needn't be the one that usually ends this face"], "electron_barrier_eV": 2.43, "hole_barrier_eV": 3.18, "hse06_band_gap_eV": 5.61, "interface_energy_J_per_m2": 1.4, "interface_energy_with_no_reservoir_J_per_m2": 1.73, "values_are": "means over the cells", "cells_without_a_result": 0, "barrier_standard_error_eV": 0.19, "barrier_standard_error_is": "from the 0.27 eV by which such a contact's cells usually scatter", "chemical_potentials_against_the_elements_eV": {"Al": -1.63, "N": -1.63, "Y": -1.42, "Sb": -1.42}, "cells": [{"contact_face": "(111)", "contact_strains_percent": [6.1, 6.1], "area_angstrom2": 75.2, "formula": "Al79N81Sb16Y18", "electron_barrier_eV": 2.39, "hole_barrier_eV": 3.21, "interface_energy_J_per_m2": 1.1, "rough_electron_barrier_at_the_opposite_face_eV": 3.25, "k_mesh": [4, 4, 1], "largest_force_eV_per_angstrom": 0.061, "relaxation_settled": true, "thickest_mixed_layer_angstrom": 0.0, "contact_atoms": 34, "contact_atoms_over_3.6_angstrom_from_the_semiconductors": 24, "structure_from_the_learned_potential": {"lattice_angstrom": [[9.318, 0.0, 0.0], [-4.659, 8.069, 0.0], [-3.892, 1.352, 36.81]], "species": ["Sb", "Sb", "Sb", "Sb", "Y", "Y", "Y", "Y", "N", "N", "N", "N", "N", "N", "N", "N", "N", "Al", "Al", "Al", "Al", "Al", "Al", "Al", "Al", "Al", "N", "N", "N", "N", "N", "N", "N", "N", "N", "Al", "Al", "Al", "Al", "Al", "Al", "Al", "Al", "Al", "N", "N", "N", "N", "N", "N", "N", "N", "N", "Al", "Al", "Al", "Al", "Al", "Al", "Al", "Al", "Al", "N", "N", "N", "N", "N", "N", "N", "N", "N", "Al", "Al", "Al", "Al", "Al", "Al", "Al", "Al", "Al", "N", "N", "N", "N", "N", "N", "N", "N", "N", "Al", "Al", "Al", "Al", "Al", "Al", "Al", "Al", "Al", "N", "N", "N", "N", "N", "N", "N", "N", "N", "Al", "Al", "Al", "Al", "Al", "Al", "Al", "Al", "Al", "N", "N", "N", "N", "N", "N", "N", "N", "N", "Al", "Al", "Al", "Al", "Al", "Al", "Al", "Al", "Al", "N", "N", "N", "N", "N", "N", "N", "N", "N", "Al", "Al", "Al", "Al", "Al", "Al", "Al", "Al", "Al", "N", "N", "N", "N", "N", "N", "N", "N", "N", "Al", "Al", "Al", "Al", "Al", "Al", "Al", "Y", "Y", "Sb", "Sb", "Sb", "Sb", "Y", "Y", "Y", "Y", "Sb", "Sb", "Sb", "Sb", "Y", "Y", "Y", "Y", "Sb", "Sb", "Sb", "Sb", "Y", "Y", "Y", "Y"], "cartesian_positions_angstrom": [[3.12, 7.166, -14.2], [0.777, 3.134, -13.752], [-1.546, 7.16, -13.751], [5.449, 3.137, -13.759], [5.102, 6.013, -12.143], [7.787, 1.346, -12.104], [1.181, 6.033, -12.096], [3.116, 1.787, -11.978], [1.571, 8.054, -10.487], [3.099, 5.395, -10.484], [4.641, 8.062, -10.482], [6.157, 5.408, -10.284], [0.053, 5.405, -10.282], [7.766, 2.625, -10.284], [4.552, 2.626, -10.186], [3.105, 0.119, -10.182], [1.658, 2.626, -10.181], [-1.553, 4.48, -9.801], [3.11, 7.169, -9.745], [4.614, 4.419, -9.679], [6.138, 1.786, -9.679], [-0.034, 7.234, -9.676], [-3.077, 7.238, -9.679], [1.592, 4.415, -9.669], [0.075, 1.787, -9.67], [3.104, 1.79, -9.345], [3.107, 7.17, -7.837], [-1.553, 4.481, -7.843], [4.642, 4.481, -7.782], [0.007, 7.187, -7.78], [6.202, 1.777, -7.782], [-3.114, 7.186, -7.782], [1.569, 4.48, -7.776], [0.01, 1.779, -7.776], [3.106, 1.792, -7.542], [-3.102, 5.376, -7.222], [-1.554, 2.694, -7.221], [-0.006, 5.376, -7.22], [1.56, 8.064, -7.177], [4.652, 8.064, -7.175], [3.106, 5.386, -7.174], [-1.554, 8.036, -7.118], [4.686, 2.704, -7.118], [1.527, 2.704, -7.114], [-0.006, -0.005, -5.282], [-1.553, 2.691, -5.305], [-3.105, 5.377, -5.305], [3.106, -0.022, -5.242], [1.535, 2.698, -5.24], [-0.002, 5.377, -5.304], [6.217, -0.004, -5.283], [4.676, 2.698, -5.242], [3.106, 5.384, -5.281], [3.105, 7.172, -4.673], [6.222, 1.793, -4.676], [4.665, 4.491, -4.676], [-3.111, 7.162, -4.676], [-0.012, 1.792, -4.676], [-1.554, 4.482, -4.694], [0.005, 7.162, -4.676], [3.106, 1.792, -4.683], [1.547, 4.491, -4.675], [3.106, 7.173, -2.781], [6.212, 1.793, -2.781], [4.659, 4.483, -2.781], [-3.106, 7.173, -2.781], [0.0, 1.793, -2.781], [-1.553, 4.483, -2.781], [0.0, 7.173, -2.781], [3.106, 1.793, -2.781], [1.553, 4.483, -2.781], [0.0, 0.0, -2.193], [-1.553, 2.69, -2.193], [-3.106, 5.38, -2.193], [3.106, 0.0, -2.193], [1.553, 2.69, -2.193], [0.0, 5.38, -2.193], [6.212, 0.0, -2.193], [4.659, 2.69, -2.193], [3.106, 5.38, -2.193], [0.0, 0.0, -0.294], [-1.553, 2.69, -0.294], [-3.106, 5.38, -0.294], [3.106, 0.0, -0.294], [1.553, 2.69, -0.294], [0.0, 5.38, -0.294], [6.212, 0.0, -0.294], [4.659, 2.69, -0.294], [3.106, 5.38, -0.294], [3.106, 7.173, 0.294], [6.212, 1.793, 0.294], [4.659, 4.483, 0.294], [-3.106, 7.173, 0.294], [0.0, 1.793, 0.294], [-1.553, 4.483, 0.294], [0.0, 7.173, 0.294], [3.106, 1.793, 0.294], [1.553, 4.483, 0.294], [3.106, 7.173, 2.193], [6.212, 1.793, 2.193], [4.659, 4.483, 2.193], [-3.106, 7.173, 2.193], [0.0, 1.793, 2.193], [-1.553, 4.483, 2.193], [0.0, 7.173, 2.193], [3.106, 1.793, 2.193], [1.553, 4.483, 2.193], [0.0, 0.0, 2.781], [-1.553, 2.69, 2.781], [-3.106, 5.38, 2.781], [3.106, 0.0, 2.781], [1.553, 2.69, 2.781], [0.0, 5.38, 2.781], [6.212, 0.0, 2.781], [4.659, 2.69, 2.781], [3.106, 5.38, 2.781], [-0.007, 0.004, 4.686], [-1.555, 2.689, 4.689], [-3.106, 5.372, 4.686], [3.113, 0.004, 4.686], [1.553, 2.694, 4.694], [0.003, 5.378, 4.694], [6.212, 0.002, 4.689], [4.661, 2.689, 4.689], [3.103, 5.378, 4.693], [3.099, 7.172, 5.266], [6.212, 1.794, 5.274], [4.655, 4.478, 5.265], [-3.106, 7.173, 5.231], [-0.002, 1.799, 5.265], [-1.549, 4.478, 5.265], [0.006, 7.172, 5.265], [3.108, 1.8, 5.266], [1.553, 4.483, 5.276], [-3.106, 7.174, 7.114], [4.649, 4.478, 7.18], [-1.543, 4.477, 7.179], [0.011, 7.169, 7.181], [3.107, 1.807, 7.181], [3.096, 7.168, 7.181], [-0.0, 1.806, 7.181], [6.212, 1.795, 7.193], [1.554, 4.484, 7.215], [-3.106, 5.399, 7.695], [-1.569, 8.062, 7.694], [-4.643, 8.062, 7.696], [-0.003, 5.382, 7.753], [3.109, 5.382, 7.756], [1.553, 2.689, 7.755], [6.213, 0.015, 7.779], [4.671, 2.685, 7.78], [7.754, 2.685, 7.78], [3.142, 0.024, 9.56], [6.212, 5.337, 9.56], [9.279, 0.024, 9.562], [4.599, 2.726, 9.701], [1.552, 8.003, 9.701], [-1.492, 2.727, 9.701], [-0.016, 5.39, 9.734], [3.122, 5.391, 9.738], [1.552, 2.674, 9.736], [-0.019, 7.203, 10.153], [3.124, 7.205, 10.161], [4.693, 4.486, 10.162], [-1.588, 4.487, 10.164], [3.121, 1.766, 10.157], [-0.017, 1.764, 10.166], [1.552, 4.485, 10.343], [-3.109, 7.173, 10.827], [6.213, 1.796, 11.01], [3.831, 0.424, 12.724], [8.586, 0.423, 12.733], [6.204, 4.541, 12.734], [1.544, 4.484, 12.969], [1.53, 7.176, 14.416], [3.868, 3.119, 14.417], [-3.08, 7.188, 14.581], [-0.776, 3.14, 14.439], [3.875, 5.83, 16.132], [6.201, 1.796, 16.175], [-0.774, 5.83, 16.184], [1.549, 1.802, 16.185], [3.896, 0.457, 17.892], [1.611, 4.518, 17.875], [8.52, 0.387, 17.868], [6.15, 4.498, 17.867], [1.559, 7.167, 19.59], [3.877, 3.155, 19.59], [-3.122, 7.17, 19.589], [-0.776, 3.141, 19.465], [1.424, 1.858, 21.275], [-0.79, 5.679, 21.27], [6.343, 1.869, 21.275], [3.891, 5.83, 21.377]]}, "structure_relaxed_in_r2scan": {"lattice_angstrom": [[9.318, 0.0, 0.0], [-4.659, 8.069, 0.0], [-3.906, 1.356, 36.824]], "species": ["Sb", "Sb", "Sb", "Sb", "Y", "Y", "Y", "Y", "N", "N", "N", "N", "N", "N", "N", "N", "N", "Al", "Al", "Al", "Al", "Al", "Al", "Al", "Al", "Al", "N", "N", "N", "N", "N", "N", "N", "N", "N", "Al", "Al", "Al", "Al", "Al", "Al", "Al", "Al", "Al", "N", "N", "N", "N", "N", "N", "N", "N", "N", "Al", "Al", "Al", "Al", "Al", "Al", "Al", "Al", "Al", "N", "N", "N", "N", "N", "N", "N", "N", "N", "Al", "Al", "Al", "Al", "Al", "Al", "Al", "Al", "Al", "N", "N", "N", "N", "N", "N", "N", "N", "N", "Al", "Al", "Al", "Al", "Al", "Al", "Al", "Al", "Al", "N", "N", "N", "N", "N", "N", "N", "N", "N", "Al", "Al", "Al", "Al", "Al", "Al", "Al", "Al", "Al", "N", "N", "N", "N", "N", "N", "N", "N", "N", "Al", "Al", "Al", "Al", "Al", "Al", "Al", "Al", "Al", "N", "N", "N", "N", "N", "N", "N", "N", "N", "Al", "Al", "Al", "Al", "Al", "Al", "Al", "Al", "Al", "N", "N", "N", "N", "N", "N", "N", "N", "N", "Al", "Al", "Al", "Al", "Al", "Al", "Al", "Y", "Y", "Sb", "Sb", "Sb", "Sb", "Y", "Y", "Y", "Y", "Sb", "Sb", "Sb", "Sb", "Y", "Y", "Y", "Y", "Sb", "Sb", "Sb", "Sb", "Y", "Y", "Y", "Y"], "cartesian_positions_angstrom": [[3.128, 7.166, -14.155], [0.783, 3.134, -13.739], [-1.544, 7.166, -13.735], [5.45, 3.135, -13.735], [5.134, 6.0, -12.14], [7.784, 1.39, -12.106], [1.148, 6.021, -12.098], [3.114, 1.792, -11.976], [1.565, 8.061, -10.444], [3.1, 5.389, -10.442], [4.649, 8.07, -10.438], [6.158, 5.411, -10.257], [0.055, 5.41, -10.255], [7.766, 2.627, -10.254], [4.555, 2.631, -10.158], [3.106, 0.119, -10.16], [1.656, 2.631, -10.157], [-1.552, 4.482, -9.803], [3.111, 7.172, -9.749], [4.614, 4.423, -9.672], [6.137, 1.788, -9.672], [-0.033, 7.24, -9.671], [-3.077, 7.243, -9.672], [1.594, 4.419, -9.663], [0.076, 1.789, -9.664], [3.105, 1.793, -9.342], [3.105, 7.173, -7.823], [-1.554, 4.483, -7.831], [4.642, 4.483, -7.764], [0.009, 7.185, -7.763], [6.205, 1.779, -7.763], [-3.114, 7.186, -7.763], [1.569, 4.484, -7.758], [0.007, 1.779, -7.758], [3.106, 1.793, -7.532], [-3.102, 5.377, -7.221], [-1.553, 2.695, -7.219], [-0.005, 5.377, -7.219], [1.561, 8.065, -7.175], [4.651, 8.064, -7.174], [3.106, 5.39, -7.174], [-1.553, 8.04, -7.124], [4.685, 2.704, -7.124], [1.528, 2.704, -7.121], [-0.005, -0.002, -5.271], [-1.554, 2.692, -5.294], [-3.104, 5.378, -5.295], [3.106, -0.019, -5.236], [1.537, 2.699, -5.235], [-0.002, 5.379, -5.294], [6.217, -0.003, -5.271], [4.675, 2.7, -5.237], [3.106, 5.385, -5.271], [3.106, 7.173, -4.678], [6.222, 1.794, -4.682], [4.665, 4.492, -4.682], [-3.11, 7.163, -4.682], [-0.011, 1.795, -4.682], [-1.553, 4.483, -4.698], [0.004, 7.163, -4.682], [3.106, 1.793, -4.692], [1.546, 4.492, -4.682], [3.106, 7.173, -2.781], [6.212, 1.793, -2.781], [4.659, 4.483, -2.781], [-3.106, 7.173, -2.781], [0.0, 1.793, -2.781], [-1.553, 4.483, -2.781], [0.0, 7.173, -2.781], [3.106, 1.793, -2.781], [1.553, 4.483, -2.781], [0.0, 0.0, -2.193], [-1.553, 2.69, -2.193], [-3.106, 5.38, -2.193], [3.106, 0.0, -2.193], [1.553, 2.69, -2.193], [0.0, 5.38, -2.193], [6.212, 0.0, -2.193], [4.659, 2.69, -2.193], [3.106, 5.38, -2.193], [0.0, 0.0, -0.294], [-1.553, 2.69, -0.294], [-3.106, 5.38, -0.294], [3.106, 0.0, -0.294], [1.553, 2.69, -0.294], [0.0, 5.38, -0.294], [6.212, 0.0, -0.294], [4.659, 2.69, -0.294], [3.106, 5.38, -0.294], [3.106, 7.173, 0.294], [6.212, 1.793, 0.294], [4.659, 4.483, 0.294], [-3.106, 7.173, 0.294], [0.0, 1.793, 0.294], [-1.553, 4.483, 0.294], [0.0, 7.173, 0.294], [3.106, 1.793, 0.294], [1.553, 4.483, 0.294], [3.106, 7.173, 2.193], [6.212, 1.793, 2.193], [4.659, 4.483, 2.193], [-3.106, 7.173, 2.193], [0.0, 1.793, 2.193], [-1.553, 4.483, 2.193], [0.0, 7.173, 2.193], [3.106, 1.793, 2.193], [1.553, 4.483, 2.193], [0.0, 0.0, 2.781], [-1.553, 2.69, 2.781], [-3.106, 5.38, 2.781], [3.106, 0.0, 2.781], [1.553, 2.69, 2.781], [0.0, 5.38, 2.781], [6.212, 0.0, 2.781], [4.659, 2.69, 2.781], [3.106, 5.38, 2.781], [-0.008, 0.005, 4.681], [-1.555, 2.689, 4.684], [-3.106, 5.37, 4.681], [3.114, 0.005, 4.681], [1.553, 2.695, 4.689], [0.004, 5.377, 4.689], [6.212, 0.002, 4.685], [4.661, 2.689, 4.684], [3.101, 5.377, 4.689], [3.099, 7.171, 5.269], [6.212, 1.793, 5.277], [4.654, 4.478, 5.268], [-3.106, 7.173, 5.226], [-0.002, 1.8, 5.268], [-1.548, 4.478, 5.268], [0.007, 7.171, 5.269], [3.108, 1.8, 5.268], [1.553, 4.483, 5.286], [-3.106, 7.172, 7.096], [4.649, 4.478, 7.174], [-1.543, 4.478, 7.173], [0.01, 7.166, 7.174], [3.105, 1.804, 7.174], [3.097, 7.166, 7.174], [0.001, 1.804, 7.174], [6.212, 1.793, 7.186], [1.553, 4.483, 7.218], [-3.106, 5.4, 7.701], [-1.571, 8.059, 7.701], [-4.64, 8.059, 7.702], [-0.006, 5.383, 7.775], [3.112, 5.383, 7.775], [1.553, 2.683, 7.775], [6.212, 0.011, 7.789], [4.668, 2.685, 7.789], [7.756, 2.684, 7.79], [3.149, 0.025, 9.55], [6.212, 5.33, 9.551], [9.275, 0.024, 9.552], [4.594, 2.727, 9.692], [1.554, 7.995, 9.692], [-1.487, 2.727, 9.692], [-0.019, 5.39, 9.736], [3.124, 5.389, 9.738], [1.553, 2.669, 9.737], [-0.017, 7.208, 10.169], [3.123, 7.207, 10.17], [4.698, 4.48, 10.173], [-1.592, 4.48, 10.174], [3.128, 1.761, 10.169], [-0.021, 1.761, 10.172], [1.552, 4.483, 10.338], [-3.105, 7.171, 10.813], [6.212, 1.795, 11.008], [3.841, 0.422, 12.698], [8.585, 0.426, 12.705], [6.215, 4.533, 12.702], [1.547, 4.482, 12.946], [1.546, 7.162, 14.443], [3.864, 3.135, 14.449], [-3.095, 7.181, 14.583], [-0.762, 3.143, 14.458], [3.884, 5.83, 16.132], [6.202, 1.792, 16.172], [-0.781, 5.836, 16.172], [1.555, 1.789, 16.165], [3.889, 0.456, 17.913], [1.585, 4.508, 17.895], [8.523, 0.414, 17.885], [6.171, 4.493, 17.879], [1.56, 7.164, 19.589], [3.871, 3.163, 19.598], [-3.13, 7.167, 19.609], [-0.776, 3.142, 19.5], [1.443, 1.849, 21.287], [-0.797, 5.713, 21.282], [6.308, 1.863, 21.287], [3.879, 5.835, 21.381]]}}, {"contact_face": "(111)", "contact_strains_percent": [-6.4, -6.4], "area_angstrom2": 58.5, "formula": "Al63N63Sb16Y16", "electron_barrier_eV": 2.47, "hole_barrier_eV": 3.14, "interface_energy_J_per_m2": 1.71, "rough_electron_barrier_at_the_opposite_face_eV": 2.13, "k_mesh": [4, 4, 1], "largest_force_eV_per_angstrom": 0.076, "relaxation_settled": true, "thickest_mixed_layer_angstrom": 0.0, "contact_atoms": 32, "contact_atoms_over_3.6_angstrom_from_the_semiconductors": 24, "structure_from_the_learned_potential": {"lattice_angstrom": [[-1.553, 8.069, 0.0], [-6.212, -5.38, 0.0], [-0.043, 0.049, 38.243]], "species": ["Sb", "Sb", "Sb", "Sb", "Y", "Y", "Y", "Y", "N", "N", "N", "N", "N", "N", "N", "Al", "Al", "Al", "Al", "Al", "Al", "Al", "N", "N", "N", "N", "N", "N", "N", "Al", "Al", "Al", "Al", "Al", "Al", "Al", "N", "N", "N", "N", "N", "N", "N", "Al", "Al", "Al", "Al", "Al", "Al", "Al", "N", "N", "N", "N", "N", "N", "N", "Al", "Al", "Al", "Al", "Al", "Al", "Al", "N", "N", "N", "N", "N", "N", "N", "Al", "Al", "Al", "Al", "Al", "Al", "Al", "N", "N", "N", "N", "N", "N", "N", "Al", "Al", "Al", "Al", "Al", "Al", "Al", "N", "N", "N", "N", "N", "N", "N", "Al", "Al", "Al", "Al", "Al", "Al", "Al", "N", "N", "N", "N", "N", "N", "N", "Al", "Al", "Al", "Al", "Al", "Al", "Al", "N", "N", "N", "N", "N", "N", "N", "Al", "Al", "Al", "Al", "Al", "Al", "Al", "Sb", "Sb", "Sb", "Sb", "Y", "Y", "Y", "Y", "Sb", "Sb", "Sb", "Sb", "Y", "Y", "Y", "Y", "Sb", "Sb", "Sb", "Sb", "Y", "Y", "Y", "Y"], "cartesian_positions_angstrom": [[-4.606, 4.441, -14.144], [-3.791, 0.489, -14.138], [-0.668, 2.962, -14.116], [-1.614, 7.112, -14.107], [-6.163, -0.079, -12.499], [-3.039, 2.784, -12.178], [-2.454, -1.427, -12.158], [-5.229, -4.218, -12.133], [-4.63, 2.674, -10.418], [-4.687, -2.721, -10.408], [-3.112, 5.426, -10.384], [-3.059, -0.07, -10.304], [-6.171, -5.309, -10.291], [-1.647, 2.687, -10.292], [-6.21, -0.01, -10.273], [-4.653, 4.48, -9.719], [-4.65, -0.932, -9.694], [-6.188, 1.798, -9.691], [-1.583, 4.495, -9.692], [-6.294, -3.526, -9.606], [-3.126, 1.696, -9.595], [-1.463, -0.857, -9.59], [-4.659, 4.48, -7.826], [-4.654, -0.912, -7.802], [-6.201, 1.8, -7.8], [-1.565, 4.486, -7.798], [-6.224, -3.568, -7.754], [-3.118, 1.773, -7.747], [-1.533, -0.894, -7.743], [-6.211, -0.003, -7.194], [-4.652, -2.69, -7.169], [-3.108, 5.371, -7.167], [-4.666, 2.694, -7.164], [-1.568, 2.704, -7.152], [-7.744, 2.697, -7.151], [-3.112, -0.021, -7.148], [-4.655, -2.692, -5.285], [-6.212, -0.002, -5.297], [-3.108, -0.006, -5.271], [-4.661, 2.694, -5.282], [0.006, 0.001, -5.273], [-1.557, 2.692, -5.274], [-3.11, 5.375, -5.284], [-6.211, -3.584, -4.672], [-1.552, 4.486, -4.673], [-4.663, -0.899, -4.672], [-6.21, 1.789, -4.672], [-1.551, -0.899, -4.672], [-3.109, 1.792, -4.672], [-4.66, 4.483, -4.668], [-6.212, -3.586, -2.781], [-1.553, 4.483, -2.781], [-4.659, -0.897, -2.781], [-6.212, 1.793, -2.781], [-1.553, -0.897, -2.781], [-3.106, 1.793, -2.781], [-4.659, 4.483, -2.781], [-4.659, -2.69, -2.193], [-6.212, 0.0, -2.193], [-3.106, 0.0, -2.193], [-4.659, 2.69, -2.193], [0.0, 0.0, -2.193], [-1.553, 2.69, -2.193], [-3.106, 5.38, -2.193], [-4.659, -2.69, -0.294], [-6.212, 0.0, -0.294], [-3.106, 0.0, -0.294], [-4.659, 2.69, -0.294], [0.0, 0.0, -0.294], [-1.553, 2.69, -0.294], [-3.106, 5.38, -0.294], [-6.212, -3.586, 0.294], [-1.553, 4.483, 0.294], [-4.659, -0.897, 0.294], [-6.212, 1.793, 0.294], [-1.553, -0.897, 0.294], [-3.106, 1.793, 0.294], [-4.659, 4.483, 0.294], [-6.212, -3.586, 2.193], [-1.553, 4.483, 2.193], [-4.659, -0.897, 2.193], [-6.212, 1.793, 2.193], [-1.553, -0.897, 2.193], [-3.106, 1.793, 2.193], [-4.659, 4.483, 2.193], [-4.659, -2.69, 2.781], [-6.212, 0.0, 2.781], [-3.106, 0.0, 2.781], [-4.659, 2.69, 2.781], [0.0, 0.0, 2.781], [-1.553, 2.69, 2.781], [-3.106, 5.38, 2.781], [-4.654, -2.689, 4.691], [-6.212, 0.0, 4.69], [-3.105, -0.002, 4.691], [-4.662, 2.694, 4.691], [0.002, 0.002, 4.691], [-1.556, 2.691, 4.69], [-3.108, 5.375, 4.691], [-6.21, -3.58, 5.255], [-1.553, 4.484, 5.262], [-4.66, -0.896, 5.262], [-6.211, 1.793, 5.262], [-1.549, -0.901, 5.255], [-3.112, 1.793, 5.255], [-4.659, 4.483, 5.276], [-3.124, 1.786, 7.166], [-1.536, -0.907, 7.167], [-6.21, -3.565, 7.168], [-1.55, 4.483, 7.18], [-6.212, 1.793, 7.18], [-4.658, -0.893, 7.18], [-4.658, 4.484, 7.21], [-6.208, -5.357, 7.712], [-1.574, 2.684, 7.715], [-3.088, -0.011, 7.714], [-6.212, 0.001, 7.744], [-4.662, -2.675, 7.754], [-4.667, 2.682, 7.757], [-3.092, 5.378, 7.755], [-6.202, -5.305, 9.617], [-3.047, -0.041, 9.618], [-1.62, 2.663, 9.62], [-6.212, 0.002, 9.68], [-3.069, 5.368, 9.704], [-4.663, -2.649, 9.702], [-4.69, 2.668, 9.706], [-4.659, 4.487, 10.245], [-6.244, -3.524, 10.237], [-1.484, -0.895, 10.238], [-3.142, 1.736, 10.249], [-4.63, -0.845, 10.264], [-1.524, 4.436, 10.269], [-6.27, 1.795, 10.268], [-0.718, 3.189, 12.629], [-3.952, 0.448, 12.632], [-1.534, 7.083, 12.631], [-4.653, 4.472, 12.843], [-5.473, -4.03, 14.571], [-3.094, 2.632, 14.572], [-2.29, -1.329, 14.58], [-6.206, -0.009, 14.661], [-5.431, 2.249, 16.516], [-2.339, 4.909, 16.516], [-4.64, -1.813, 16.517], [-1.548, 0.887, 16.532], [-0.77, 3.133, 18.4], [-3.882, 0.435, 18.399], [-1.544, 7.156, 18.396], [-4.653, 4.471, 18.401], [-6.207, -0.007, 20.312], [-3.116, 2.682, 20.311], [-5.423, -4.034, 20.305], [-2.318, -1.373, 20.31], [-1.548, 0.88, 22.135], [-4.643, -1.776, 22.191], [-2.299, 4.89, 22.204], [-5.467, 2.236, 22.196]]}, "structure_relaxed_in_r2scan": {"lattice_angstrom": [[-1.553, 8.069, 0.0], [-6.212, -5.38, 0.0], [-0.051, 0.041, 38.197]], "species": ["Sb", "Sb", "Sb", "Sb", "Y", "Y", "Y", "Y", "N", "N", "N", "N", "N", "N", "N", "Al", "Al", "Al", "Al", "Al", "Al", "Al", "N", "N", "N", "N", "N", "N", "N", "Al", "Al", "Al", "Al", "Al", "Al", "Al", "N", "N", "N", "N", "N", "N", "N", "Al", "Al", "Al", "Al", "Al", "Al", "Al", "N", "N", "N", "N", "N", "N", "N", "Al", "Al", "Al", "Al", "Al", "Al", "Al", "N", "N", "N", "N", "N", "N", "N", "Al", "Al", "Al", "Al", "Al", "Al", "Al", "N", "N", "N", "N", "N", "N", "N", "Al", "Al", "Al", "Al", "Al", "Al", "Al", "N", "N", "N", "N", "N", "N", "N", "Al", "Al", "Al", "Al", "Al", "Al", "Al", "N", "N", "N", "N", "N", "N", "N", "Al", "Al", "Al", "Al", "Al", "Al", "Al", "N", "N", "N", "N", "N", "N", "N", "Al", "Al", "Al", "Al", "Al", "Al", "Al", "Sb", "Sb", "Sb", "Sb", "Y", "Y", "Y", "Y", "Sb", "Sb", "Sb", "Sb", "Y", "Y", "Y", "Y", "Sb", "Sb", "Sb", "Sb", "Y", "Y", "Y", "Y"], "cartesian_positions_angstrom": [[-4.601, 4.44, -14.122], [-3.802, 0.475, -14.112], [-0.678, 2.978, -14.088], [-1.587, 7.104, -14.088], [-6.159, -0.08, -12.477], [-3.046, 2.759, -12.202], [-2.41, -1.412, -12.189], [-5.257, -4.183, -12.174], [-4.628, 2.671, -10.365], [-4.686, -2.716, -10.365], [-3.113, 5.425, -10.334], [-3.054, -0.061, -10.266], [-6.177, -5.308, -10.261], [-1.644, 2.689, -10.25], [-6.209, -0.008, -10.229], [-4.654, 4.479, -9.726], [-4.641, -0.927, -9.698], [-6.194, 1.806, -9.697], [-1.585, 4.492, -9.692], [-6.289, -3.525, -9.616], [-3.126, 1.704, -9.597], [-1.467, -0.857, -9.595], [-4.66, 4.48, -7.801], [-4.653, -0.911, -7.78], [-6.203, 1.801, -7.779], [-1.565, 4.488, -7.774], [-6.221, -3.568, -7.739], [-3.119, 1.775, -7.727], [-1.534, -0.895, -7.726], [-6.211, -0.001, -7.202], [-4.652, -2.69, -7.176], [-3.109, 5.372, -7.174], [-4.666, 2.694, -7.172], [-1.567, 2.703, -7.164], [-7.745, 2.698, -7.163], [-3.111, -0.02, -7.158], [-4.655, -2.691, -5.276], [-6.211, -0.0, -5.288], [-3.108, -0.004, -5.266], [-4.661, 2.694, -5.274], [0.005, 0.002, -5.268], [-1.556, 2.692, -5.269], [-3.11, 5.376, -5.275], [-6.211, -3.584, -4.68], [-1.552, 4.485, -4.682], [-4.662, -0.898, -4.68], [-6.21, 1.79, -4.68], [-1.551, -0.898, -4.68], [-3.108, 1.793, -4.68], [-4.659, 4.483, -4.675], [-6.212, -3.586, -2.781], [-1.553, 4.483, -2.781], [-4.659, -0.897, -2.781], [-6.212, 1.793, -2.781], [-1.553, -0.897, -2.781], [-3.106, 1.793, -2.781], [-4.659, 4.483, -2.781], [-4.659, -2.69, -2.193], [-6.212, 0.0, -2.193], [-3.106, 0.0, -2.193], [-4.659, 2.69, -2.193], [0.0, 0.0, -2.193], [-1.553, 2.69, -2.193], [-3.106, 5.38, -2.193], [-4.659, -2.69, -0.294], [-6.212, 0.0, -0.294], [-3.106, 0.0, -0.294], [-4.659, 2.69, -0.294], [0.0, 0.0, -0.294], [-1.553, 2.69, -0.294], [-3.106, 5.38, -0.294], [-6.212, -3.586, 0.294], [-1.553, 4.483, 0.294], [-4.659, -0.897, 0.294], [-6.212, 1.793, 0.294], [-1.553, -0.897, 0.294], [-3.106, 1.793, 0.294], [-4.659, 4.483, 0.294], [-6.212, -3.586, 2.193], [-1.553, 4.483, 2.193], [-4.659, -0.897, 2.193], [-6.212, 1.793, 2.193], [-1.553, -0.897, 2.193], [-3.106, 1.793, 2.193], [-4.659, 4.483, 2.193], [-4.659, -2.69, 2.781], [-6.212, 0.0, 2.781], [-3.106, 0.0, 2.781], [-4.659, 2.69, 2.781], [0.0, 0.0, 2.781], [-1.553, 2.69, 2.781], [-3.106, 5.38, 2.781], [-4.654, -2.688, 4.68], [-6.212, 0.0, 4.679], [-3.105, -0.002, 4.678], [-4.662, 2.694, 4.68], [0.002, 0.003, 4.678], [-1.556, 2.69, 4.678], [-3.107, 5.375, 4.68], [-6.21, -3.58, 5.266], [-1.552, 4.484, 5.274], [-4.659, -0.896, 5.274], [-6.211, 1.793, 5.273], [-1.548, -0.901, 5.266], [-3.112, 1.792, 5.266], [-4.659, 4.484, 5.287], [-3.122, 1.786, 7.159], [-1.537, -0.907, 7.158], [-6.21, -3.567, 7.16], [-1.549, 4.481, 7.172], [-6.216, 1.793, 7.172], [-4.657, -0.893, 7.173], [-4.659, 4.484, 7.203], [-6.21, -5.356, 7.744], [-1.573, 2.681, 7.745], [-3.086, -0.012, 7.743], [-6.211, 0.001, 7.774], [-4.665, -2.675, 7.785], [-4.669, 2.678, 7.783], [-3.089, 5.377, 7.783], [-6.207, -5.304, 9.628], [-3.041, -0.042, 9.627], [-1.62, 2.66, 9.63], [-6.208, 0.002, 9.681], [-3.068, 5.36, 9.704], [-4.664, -2.65, 9.708], [-4.692, 2.667, 9.704], [-4.658, 4.482, 10.25], [-6.242, -3.526, 10.28], [-1.482, -0.906, 10.272], [-3.146, 1.739, 10.274], [-4.627, -0.845, 10.297], [-1.517, 4.436, 10.3], [-6.271, 1.794, 10.298], [-0.738, 3.192, 12.626], [-3.946, 0.445, 12.612], [-1.515, 7.096, 12.625], [-4.655, 4.478, 12.828], [-5.465, -4.027, 14.547], [-3.108, 2.642, 14.558], [-2.286, -1.337, 14.555], [-6.212, -0.013, 14.652], [-5.436, 2.252, 16.494], [-2.341, 4.913, 16.496], [-4.638, -1.815, 16.49], [-1.549, 0.888, 16.493], [-0.774, 3.122, 18.386], [-3.886, 0.428, 18.38], [-1.553, 7.153, 18.384], [-4.657, 4.463, 18.395], [-6.209, -0.013, 20.289], [-3.118, 2.671, 20.293], [-5.432, -4.034, 20.29], [-2.318, -1.371, 20.295], [-1.55, 0.871, 22.124], [-4.648, -1.784, 22.159], [-2.307, 4.883, 22.163], [-5.469, 2.231, 22.162]]}}], "notes_on_the_results": {"notes": ["the search could add or remove atoms at the chemical potentials given, as if from a reservoir, and the interface energy includes what that gained; had the two crystals been their only source, with pure elements left over, the same cells would give 1.73 J/m², or less if those elements reacted in turn"]}, "run_times": ["structure search with the learned potential PET-MAD, 2 runs (158 to 194 atoms): 670 to 841 s each on 16 vCPUs (AMD EPYC, Intel Xeon).", "r²SCAN relaxation in our DFT code, 2 runs (158 to 194 atoms): 135 to 199 s each on 16 vCPUs (AMD EPYC).", "r²SCAN single point in our DFT code (194 atoms): 307 s on 16 vCPUs (AMD EPYC).", "r²SCAN single point in our DFT code (158 atoms): 130 s on 16 vCPUs (Intel Xeon)."]}